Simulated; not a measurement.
{"formula": "KSnS4", "space_group": "P2_1/c", "property": "spin–orbit splittings at the band edges", "method": {"name": "r²SCAN with spin–orbit coupling", "program": "dft", "known_error": "In our tests on 11 semiconductors with no atom heavier than tellurium, r²SCAN's split-off energies were typically 5% under the measured ones (in Carrier and Wei, arXiv:cond-mat/0403409), while its gaps are usually too narrow, and its spin splittings have had only one test against measurement (Sakano et al., arXiv:1205.3005)."}, "notes": ["The bands, and so the gap, were made self-consistent with spin–orbit coupling, with no atom moved.", "The crystal has an inversion, which with time reversal keeps every level twofold, so no band's spins are split.", "Coordinates of k are in the reciprocal axes of the conventional cell.", "The remaining notes are on the crystal's structure and ground state.", "The gap in r²SCAN+rVV10 is typically 20 to 30% too narrow, by our tests."], "structure": {"cell": {"a": 9.532, "b": 10.031, "c": 14.329, "beta": 110.94}, "sites": [["K", "4e", 0.1269, 0.2274, 0.094], ["K", "4e", 0.3529, 0.6365, 0.203], ["Sn", "4e", 0.3088, 0.5001, 0.9045], ["Sn", "4e", 0.4861, 0.6729, 0.5162], ["S", "4e", 0.0024, 0.6434, 0.6935], ["S", "4e", 0.0388, 0.6563, 0.2307], ["S", "4e", 0.0427, 0.0573, 0.4028], ["S", "4e", 0.2108, 0.5671, 0.7171], ["S", "4e", 0.2415, 0.7249, 0.9649], ["S", "4e", 0.3456, 0.2287, 0.332], ["S", "4e", 0.4175, 0.0405, 0.0873], ["S", "4e", 0.4344, 0.1013, 0.5784]], "relaxed_in": "r²SCAN+rVV10", "starting_structure": "a calculated one from the Materials Project"}, "values": {"r²SCAN_gap_without_the_coupling_eV": 1.71, "r²SCAN_gap_with_the_coupling_eV": 1.71, "valence_top_at": "zone-boundary point k = (0.5, 0, 0)", "conduction_bottom_at": "near k = (0.17, 0, 0.29)", "valence_spin_splitting_meV": 0, "valence_spin_splitting_coefficient_α_eV_Å": 0, "conduction_spin_splitting_meV": 0, "conduction_spin_splitting_coefficient_α_eV_Å": 0}, "measured": ["Measured: band gap 2.08 eV (monoclinic).", "Measured: band gap 2.16 eV (monoclinic)."], "ground_state": {"method": "r²SCAN+rVV10", "program": "dft", "energy_above_hull_meV_per_atom": 0, "magnetic_order": "none"}, "notes_on_the_results": {"notes": ["Without the coupling, neither edge is a threefold level that lies clear of the other bands, so no split-off energy is given."]}, "run_times": {"this_property": ["r²SCAN single point, 2 runs (48 atoms): 15 s (12 k-points) and 20 s (36 k-points) on 16 vCPUs (Intel Xeon).", "r²SCAN single point with band energies, 3 runs (48 atoms, 12 k-points): from 17 s (bands at 20 k-points) to 41 s (bands at 58 k-points) on 16 vCPUs (AMD EPYC), summing to 77 s.", "r²SCAN+SOC single point with band energies (48 atoms, 12 k-points, with a search for the band edges over many further k-points): 88 s on 16 vCPUs (AMD EPYC).", "Together these used 53 vCPU-minutes."]}}